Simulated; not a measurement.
{"formula": "AuSbSe", "space_group": "Pc", "property": "effective masses", "method": {"name": "r²SCAN+rVV10 without spin–orbit coupling or phonons, as the bare bands' conductivity masses, averaged over each edge's carriers at 300 K", "program": "The DFT code and BoltzTraP2 26.3.1", "known_error": "In our tests against HSE06 with spin–orbit coupling, r²SCAN's mean masses were 8% off for the electrons of 12 semiconductors and 13% off for the holes of nine, which were mostly too light."}, "notes": ["The layers lie in the bc plane.", "A carrier's mass is the harmonic mean over directions.", "The distance to the next band is the least at one k-point, among the states within 0.1 eV of the edge.", "Spin–orbit coupling on its heavy atoms can change the masses markedly.", "Coordinates of k are in the reciprocal axes of the conventional cell.", "The remaining notes are on the crystal's structure and ground state.", "Without spin–orbit coupling, a narrow gap in r²SCAN+rVV10 of a compound of Sb, Te, Hg or Tl can be too wide as well as too narrow."], "caution": "The crystal's structure or ground state is in some doubt; see the notes after the results.", "structure": {"cell": {"a": 4.513, "b": 6.054, "c": 6.16, "beta": 112.04}, "sites": [["Au", "2a", 0, 0.2484, 0], ["Sb", "2a", 0.2379, 0.1441, 0.6781], ["Se", "2a", 0.8192, 0.3596, 0.3332]], "relaxed_in": "r²SCAN+rVV10", "starting_structure": "a calculated one from the Alexandria database"}, "values": {"electron_mass_mₑ": 0.4, "electron_masses_by_direction_mₑ": {"at 5° from c": 0.33, "at 5° from the normal to the bc plane": 0.42, "along b": 0.48}, "electron_mass_within_layers_mₑ": 0.39, "electron_density_of_states_mass_mₑ": 0.93, "effective_density_of_conduction_states_at_300_K_per_cm3": 2.3e+19, "conduction_bottom_at": "near k = (0.5, 0.02, −0.37)", "distance_to_the_next_conduction_band_eV": 0.24, "hole_mass_mₑ": 0.53, "hole_masses_by_direction_mₑ": {"at 12° from the normal to the bc plane": 0.29, "along b": 0.62, "at 12° from c": 1.5}, "hole_mass_within_layers_mₑ": 0.83, "hole_density_of_states_mass_mₑ": 0.94, "effective_density_of_valence_states_at_300_K_per_cm3": 2.3e+19, "valence_top_at": "near k = (0, 0.29, 0)", "distance_to_the_next_valence_band_eV": 0.96}, "ground_state": {"method": "r²SCAN+rVV10", "program": "dft", "energy_above_hull_meV_per_atom": 47, "magnetic_order": "none"}, "notes_on_the_results": {"notes": ["The remaining notes are on the crystal's structure and ground state.", "Another structure of this formula, one built by analogy with a form of AuSbTe, in space group C2/c, lies 46 meV per atom below the crystal."]}, "run_times": {"this_property": ["r²SCAN+rVV10 single point with band energies, 2 runs (6 atoms, 160 k-points): 14 s (bands at 1 k-point) and 24 s (bands at 108 k-points) on 4 vCPUs (AMD EPYC).", "r²SCAN+rVV10 single point with band energies, 4 runs (6 atoms, 160 k-points): from 10 s (bands at 252 k-points) to 14 s (bands at 320 k-points) on 16 vCPUs (AMD EPYC), summing to 49 s.", "BoltzTraP2, band interpolation and Boltzmann transport (6 atoms, 3 bands, 604 irreducible k-points): 8 s on 4 vCPUs (AMD EPYC).", "Together these used 16 vCPU-minutes."]}}